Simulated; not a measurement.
{"formula": "Cs2MoI2Cl4", "space_group": "I4/mmm", "property": "refractive index and optical absorption", "method": {"name": "r²SCAN+U+rVV10 by independent particles, moved to HSE06's gap, without excitons, local fields, phonons or spin–orbit coupling", "program": "dft", "known_error": "We have no test on magnets, and in our tests on 54 other crystals with direct gaps over 1.2 eV, it missed the refractive index measured below the gap by 3% on average."}, "notes": ["In a magnet one shift for all transitions is crude, and those within an ion's own shell, which colour many such crystals, are missing. If p, d or f levels of I form a band edge, spin–orbit coupling mixes them, which can brighten a weak or forbidden transition, though not one that parity forbids, and can shrink the spread between polarisations.", "Spin–orbit coupling, which is left out, may change the gap and this spectrum.", "The onsets share the error of HSE06's gap. In our one test on a magnet of a 4d or 5d metal HSE06's gap was about 2 eV wider than the measured one, and in 44 magnetic insulators of 3d metals it missed by 0.7 eV on average.", "The remaining notes are on the crystal's structure and ground state.", "r²SCAN+U+rVV10 can choose the wrong magnetic order, or give one to a crystal that really has none."], "caution": "Some of these results are doubtful; see the notes after them.", "values": {"refractive_index_at_long_wavelengths": 2.0, "electronic_permittivity": 3.99, "refractive_index_at_589_nm": 2.1, "refractive_index_at_589_nm_by_polarisation": {"across c": 2.05, "along c": 2.2}, "birefringence_at_long_wavelengths": 0.105, "birefringence_at_589_nm": 0.153, "abbe_number": null, "onset_of_direct_absorption_at_1_per_μm_eV": 3.22, "onset_above_band_gap_eV": 1.9, "onset_of_direct_absorption_at_10_per_μm_eV": 3.27, "direct_absorption_at_589_nm_per_μm": 0.14, "efficiency_of_an_ideal_solar_cell_0.5_μm_thick_by_direct_absorption_percent": 5.8}, "structure": {"cell": {"a": 7.745, "c": 10.242}, "sites": [["Cs", "4d", 0, 0.5, 0.25], ["Mo", "2a", 0, 0, 0], ["I", "4e", 0, 0, 0.2742], ["Cl", "8h", 0.218, 0.218, 0]], "relaxed_in": "r²SCAN+U+rVV10 (U = 2.7 eV on Mo)", "starting_structure": "a calculated one from the Alexandria database"}, "ground_state": {"method": "r²SCAN+U+rVV10", "program": "dft", "energy_above_hull_meV_per_atom": 78, "magnetic_order": "antiferromagnetic"}, "notes_on_the_results": {"notes": ["Every transition is moved up by 0.46 eV, which makes the least direct gap 1.33 eV, as in HSE06. That is also its band gap.", "The transition across r²SCAN+U+rVV10's least direct gap is forbidden or nearly so: its Kane energy 2|p|²/m is under 0.01 eV. The first transition at that point whose mean Kane energy is 1 eV or more lies 1.93 eV higher.", "Direct absorption that is under 1 per μm, but can still matter in a thick piece, begins at the least direct gap of 1.33 eV.", "Some polarisation reaches 1 per μm at 3.22 eV, and at 3.45 eV all of them do, a spread of 0.23 eV. By axis, it is first reached at 3.22 eV across c and 3.45 eV along c.", "Up to 8 eV, the mean ε₂, smoothed by 0.1 eV, has 5 peaks, of which the lowest in energy and the most prominent are 4.8 at 3.9 eV, 4.0 at 4.5 eV, 1.7 at 5.6 eV and 3.1 at 6.8 eV.", "Light of 589 nm lies above the direct gap, so the index there is the real part of a complex one, which we haven't tested and which can change fast with the wavelength. The mean index rises by 0.0929 from 656 to 486 nm, for an Abbe number of 11.8, which doesn't count, since the crystal absorbs at or near those wavelengths.", "Sunlight (AM1.5G) offers 35.3 mA/cm² above the band gap of 1.33 eV, of which a film 500 nm thick on a mirror, with no reflection at its front, absorbs 6.3. With only the radiative loss of a perfect absorber with that gap, a film's efficiency would be 5.8%.", "The remaining notes are on the crystal's structure and ground state.", "The gap in r²SCAN+U+rVV10 may be too narrow, but a U on Mo or W can also open a gap in a crystal that is really a metal."]}, "run_times": {"this_property": ["HSE06 single point with band energies (18 atoms, 18 k-points, bands at 5 k-points, spin-polarised): 43 s on 16 vCPUs (Intel Xeon).", "HSE06 single point with band energies (18 atoms, 18 k-points, bands at 5 k-points, spin-polarised): 42 s on 32 vCPUs (Intel Xeon).", "PBEsol+U single point, 2 runs (18 atoms, 4 k-points, spin-polarised): 8 to 9 s each on 4 vCPUs (Intel Xeon).", "PBEsol+U search for the lowest filling of the orbitals (18 atoms, 4 k-points, spin-polarised, light settings): 2.7 min on 4 vCPUs (Intel Xeon).", "r²SCAN+U+rVV10 single point with independent-particle optics (18 atoms, 64 k-points, 209 bands, k·p interpolation between the k-points, spin-polarised): 67 s on 16 vCPUs (Intel Xeon).", "r²SCAN+U+rVV10 single point with independent-particle optics (18 atoms, 64 k-points, 1 k-point for the optics, 40 empty bands, spin-polarised): 26 s on 16 vCPUs (Intel Xeon).", "Together these used 71 vCPU-minutes."]}}